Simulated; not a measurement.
{"film": "amorphous Ga–Zn oxide (Ga:Zn = 1:5)", "defect": "two H in an oxygen vacancy", "method": "Plane-wave PAW DFT in VASP 6.6.1, with the potentials In_d, Ga_d_GW, Zn, O and H, at 450 eV, in a periodic amorphous cell of about 72 metal atoms, made self-consistent at the one k-point (¼, ¼, ¼). Each run begins with a rough one in PBEsol, which in a charged cell gives a BRMIX warning, as it starts from neutral atoms. Every run is a single point at a structure that r²SCAN relaxed in our DFT code, in a cell that a learned potential had quenched. A defect's structure is a minimum from a search about one site. It needn't be the lowest there, nor its charge the stable one. The cell has one defect for about 100 O, and a uniform background cancels any charge. Its O are matched to the perfect film's by the least movement, which also names any vacant site, and a distance from the defect is from the nearest of that site and its H. r²SCAN and LAK are meta-GGAs, and HSE06 is a screened hybrid. A quadrupole coupling, as NMR sees it, is C_Q = eQV_zz/h, where V_zz is the largest principal value in size of the electric field gradient at the nucleus, with the atoms at rest and no spin. η is that tensor's asymmetry, from 0 to 1, and near 1 the sign of C_Q means little. Q is 2.85783 for ²H, −25.58 for ¹⁷O, 772 for ¹¹⁵In, 107 for ⁷¹Ga and 122 for ⁶⁷Zn, in mb (Pyykkö, Mol. Phys. 116, 1328, 2018), the last good to 8%. The cores are frozen, so their polarisation is left out. The atoms described are any H, any hydroxyl's O, the nearest metal to any H on metal and, where electrons are trapped, the nearby metal or pair of metals whose spheres gain most s electrons in r²SCAN. Beside an H, those must also match the metals that hold the electrons in our DFT code. If that leaves no O or no metal, the most changed one is added, which is that within 4 Å whose 1s level the defect moves most, up or down. In, Ga and Zn count as bonded to O within 2.65, 2.35 and 2.5 Å, and to H within 2.45, 2.2 and 2.25, and H to O within 1.3.", "film's_making": "The film is modelled by 7 cubic, periodic and stoichiometric cells of 150 atoms, with no surface and no hydrogen of their own. A learned potential cooled each from a melt, at 30 K/ps from 1,900 to 700 K, at no pressure. Most compositions were cooled more slowly, but those like this one then tend to crystallise. 1 more of this film's cells was dropped for beginning to crystallise. r²SCAN relaxed the cells to zero pressure, though a cube keeps a shear stress of about 1 GPa, and aged them: it put a vacancy (neutral, and +2) or a proton at each O, or a hydride beside each metal atom, relaxed, undid that and relaxed again, and kept any form that was over 0.04 eV lower with no O–O or metal–metal bond. A wider search can still find lower ones. A sputtered or ALD film isn't made so, and its structure may differ.", "known_errors": "Against PySCF's r²SCAN with all electrons in 11 small molecules, the gradients at In, Ga and Zn were on average 10 to 12% too small with the usual potentials, and 2 to 4% with semicore ones, which free the next s and p shells. With either they were about 4% too small at O, and 3% too large at H. In four cells of amorphous InGaZnO₄, semicore potentials raised In's by 10%, Ga's by 9% and Zn's by 4%. No value here is corrected for that. In five defects' cells with the usual potentials, a cutoff of 600 eV or four k-points moved an element's in r²SCAN by under 1% on average. No larger cell was tried, and no second code has repeated a film.", "lab_check": "Against seven measured couplings of Zn, Ga and O in crystalline oxides and hydroxides, r²SCAN's median miss was 20%, which misses our bar of 15%, LAK's 20% and HSE06's 18%. r²SCAN's were 20 to 26% too small at three Ga, 43% at the one Zn, and up to 17% too large at three O. With semicore potentials, which we tried afterwards, its median miss was 18%. We found none at In or H, or in a film.", "series": "Quadrupole couplings: pairs of H in oxygen vacancies in amorphous Ga–Zn oxide (Ga:Zn = 1:5)", "cell": {"name": "cell 7, site 147", "atoms_with_no_defect": "Ga12 Zn60 O78", "side_Å": 12.29, "film's_density_g/cm³": 5.27}, "charge": "0", "hydrogen_is": "two H on metals", "metals_about_the_vacant_site_in_the_perfect_film": "Zn4", "atoms_within_4_Å_of_the_defect_or_described_below,_by_their_numbers_in_this_cell,_xyz_in_Å": "the vacant site: -0.34 0.02 0.35; H 149: 0.00 0.00 0.00; H 150: -2.66 0.57 0.21; Zn 68: 0.48 0.06 1.72; Zn 46: -2.62 0.09 1.74; Zn 55: -3.52 1.67 -0.67; Zn 35: 0.30 -1.36 -1.10; Zn 61: -0.31 1.63 -0.97; O 101: -2.01 1.71 -1.95; O 93: -1.12 0.86 2.68; O 128: -2.64 -1.88 1.51; Zn 34: -2.50 -0.12 -2.58; O 130: -5.11 0.84 -1.29; O 73: 1.06 1.43 -2.31; O 109: 1.83 1.44 1.77; O 142: 0.12 -1.46 2.93; O 147: -0.67 -0.84 -2.81; O 102: 2.14 -1.51 -1.57; O 79: -4.32 -0.04 2.71; O 94: -3.98 3.35 0.15; O 106: -3.54 -1.68 -1.77; Zn 53: -5.32 -0.96 -0.77; O 112: -0.80 -2.97 -1.03; Zn 38: -2.58 -2.65 -0.27; O 135: -0.37 3.33 -0.08; Zn 18: -2.10 4.02 0.56; Ga 9: 0.44 0.37 -3.66; Zn 64: -1.31 -2.79 2.58; O 85: 3.41 -0.97 1.11; Zn 70: -4.38 3.26 2.12; Zn 71: 1.29 3.35 1.05; Zn 62: -4.47 -1.98 2.31; O 127: -2.52 3.74 2.46; Zn 47: -0.55 -0.15 4.28; Zn 39: -5.96 0.85 2.38; O 95: -5.49 -2.21 0.65", "about_this_form": ["The film doesn't go back once this defect is undone, so its changes include a lasting rearrangement."], "nuclei": [{"nucleus": "²H of atom 149", "is": "an H on metal", "neighbours_(and_how_many_O_each_metal_has)": "Zn at 1.78 Å (3 O), Zn at 1.79 Å (3 O), Zn at 1.92 Å (3 O); nearest O at 2.92 and 2.93 Å", "C_Q_MHz": {"r²SCAN": -0.039, "LAK": -0.04, "HSE06": -0.042}, "η": {"r²SCAN": 0.7, "LAK": 0.72, "HSE06": 0.67}}, {"nucleus": "²H of atom 150", "is": "an H on metal", "neighbours_(and_how_many_O_each_metal_has)": "Zn at 1.61 Å (3 O), Zn at 1.64 Å (3 O); nearest O at 2.53 and 2.78 Å", "C_Q_MHz": {"r²SCAN": 0.087, "LAK": 0.089, "HSE06": 0.089}, "η": {"r²SCAN": 0.24, "LAK": 0.24, "HSE06": 0.24}}, {"nucleus": "¹⁷O of atom 95", "is": "the most changed O within 4 Å", "neighbours_(and_how_many_O_each_metal_has)": "Ga at 1.84 Å (4 O), Zn at 1.90 Å (4 O), Zn at 1.96 Å (4 O)", "from_the_defect_Å": 3.99, "in_the_perfect_film": "Ga at 1.90 Å (4 O), Zn at 1.99 Å (5 O), Zn at 2.08 Å (4 O), Zn at 2.15 Å (4 O)", "moved_from_there_Å": 0.26, "in_the_perfect_film_in_r²SCAN": {"C_Q_MHz": 2.83, "η": 0.93}, "C_Q_MHz": {"r²SCAN": 4.38, "LAK": 4.16, "HSE06": 4.5}, "η": {"r²SCAN": 0.49, "LAK": 0.53, "HSE06": 0.51}}, {"nucleus": "⁶⁷Zn of atom 35", "is": "the nearest metal to an H on metal", "neighbours": "O at 1.91, 1.95 and 2.02 Å; H at 1.78 Å; nearest metal Zn at 2.95 Å", "from_the_defect_Å": 1.78, "in_the_perfect_film": "O at 1.94, 1.96, 2.00 and 2.00 Å; nearest metal Zn at 2.93 Å", "moved_from_there_Å": 0.18, "in_the_perfect_film_in_r²SCAN": {"C_Q_MHz": 10.0, "η": 0.46}, "C_Q_MHz": {"r²SCAN": -18.2, "LAK": -18.4, "HSE06": -18.7}, "η": {"r²SCAN": 0.57, "LAK": 0.58, "HSE06": 0.55}}, {"nucleus": "⁶⁷Zn of atom 46", "is": "the nearest metal to an H on metal", "neighbours": "O at 1.92, 1.96 and 1.99 Å; H at 1.61 Å; nearest metal Zn at 2.84 Å", "from_the_defect_Å": 1.61, "in_the_perfect_film": "O at 1.97, 1.97, 2.02 and 2.02 Å; nearest metal Zn at 3.02 Å", "moved_from_there_Å": 0.64, "in_the_perfect_film_in_r²SCAN": {"C_Q_MHz": 19.4, "η": 0.28}, "C_Q_MHz": {"r²SCAN": 14.5, "LAK": 14.9, "HSE06": 14.9}, "η": {"r²SCAN": 0.6, "LAK": 0.56, "HSE06": 0.59}}], "other_atoms_within_4_Å": {"columns": "the atom (and its neighbours), its distance from the defect in Å, C_Q in MHz in the perfect film in r²SCAN, the same here in r²SCAN, LAK and HSE06, and η here in r²SCAN", "rows": ["Zn 68 (3 O and 1 H, was 4 O) 1.59 21.4 -21.1 -21.4 -22.0 0.05", "Zn 55 (3 O and 1 H, was 4 O) 1.64 15.6 15.8 15.8 15.9 0.17", "Zn 61 (3 O and 1 H, was 4 O) 1.92 11.4 21.3 21.4 21.6 0.65", "O 101 (Zn4) 2.53 -2.59 -2.24 -2.09 -2.33 0.55", "O 93 (Zn4) 2.59 -1.27 -1.81 -1.68 -1.91 0.21", "O 128 (Zn4) 2.78 1.06 -1.12 -1.13 -1.12 0.49", "Zn 34 (4 O) 2.87 16.4 17.2 17.5 17.3 0.45", "O 130 (GaZn2) 2.88 3.82 4.87 4.50 5.09 0.45", "O 73 (GaZn2) 2.92 5.26 5.66 5.32 5.80 0.28", "O 109 (Zn4) 2.93 1.75 -2.19 -2.07 -2.27 0.80", "O 142 (Zn4) 3.00 2.11 -2.42 -2.33 -2.46 0.51", "O 147 (GaZn3, was GaZn2) 3.00 3.46 2.64 2.54 2.72 0.94", "O 102 (GaZn2) 3.06 5.00 5.04 4.62 5.24 0.41", "O 79 (Zn4) 3.07 -4.41 -1.30 -1.32 -1.26 0.77", "O 94 (Zn4) 3.08 -2.20 -1.73 -1.61 1.78 0.98", "O 106 (GaZn3) 3.12 -2.52 -2.50 -2.46 -2.64 0.68", "Zn 53 (4 O, was 5 O) 3.22 -29.0 -31.6 -31.8 -33.1 0.89", "O 112 (Zn4) 3.24 1.14 1.03 0.98 1.08 0.74", "Zn 38 (4 O) 3.26 8.8 -12.5 -12.7 -13.0 0.99", "O 135 (Zn4) 3.34 -1.64 -1.81 -1.74 -1.86 0.67", "Zn 18 (4 O) 3.51 22.4 18.3 18.7 18.7 0.83", "Ga 9 (4 O) 3.70 9.4 8.5 8.5 8.9 0.66", "Zn 64 (4 O) 3.71 13.2 9.9 10.0 10.2 0.59", "O 85 (GaZn2, was GaZn3) 3.72 2.45 3.13 2.83 3.32 0.84", "Zn 70 (4 O) 3.72 28.4 29.5 30.1 29.8 0.50", "Zn 71 (4 O) 3.73 25.7 -23.9 -24.1 -25.1 0.97", "Zn 62 (4 O) 3.77 28.5 -17.8 -18.0 -18.5 1.00", "O 127 (Zn4) 3.89 2.12 1.78 1.69 1.82 0.60", "Zn 47 (4 O) 3.93 -9.4 -23.1 -23.4 -24.2 0.79", "Zn 39 (4 O) 3.96 -24.4 23.8 24.2 24.5 0.79"]}, "run_times": ["r²SCAN ground state, with core levels and field gradients, in VASP, 2 runs (150 to 151 atoms): 496 to 501 s each on 16 vCPUs (AMD EPYC, Intel Xeon).", "LAK ground state, with core levels and field gradients, in VASP (151 atoms): 483 s on 16 vCPUs (Intel Xeon).", "HSE06 ground state, with core levels and field gradients, in VASP (151 atoms): 2,320 s on 16 vCPUs (Intel Xeon)."]}